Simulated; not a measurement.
{"material": "amorphous Hf₅₀Ti₃₂La₁₈ oxide", "family": "amorphous high-κ oxides", "design": {"base": "Hf", "second": "Ti", "second_percent": 32, "third": "La", "third_percent": 18, "fourth": null, "fourth_percent": 0, "nitrogen": 0}, "nominal_atomic_percent": {"Hf": 17.18, "La": 6.19, "O": 65.64, "Ti": 11.0}, "method": "One cell of this glass, which learned potentials quenched from the melt and DFT then relaxed. One cell's values scatter about the glass's. Springs kept the hot anions from pairing. So fast a quench leaves more disorder than a real glass has, and the composition may really crystallise or unmix. VASP then calculated the cells in r²SCAN+rVV10 at one k-point, without spin. A cell counts as relaxed if no force is over 0.15 eV/Å. A learned potential proposes how the ions follow a strain or a field, and directions in which it slides are pinned. That can leave one cell's modulus a fifth too high. The moduli are Voigt's averages, an upper bound. Neighbours are counted within 1.32 times the cation's usual distance to its three nearest anions, and their means are over the cations. The mean bond length averages each kind of bond's median. The formation energy is from the elements' crystals and molecules, whose runs had their own cutoff and k-meshes, with no correction. The electrons' responses are plain r²SCAN's. The spectrum is of independent electrons on a finer mesh, with the empty bands raised by HSE06's shift. Tauc's line is fitted where α is 30,000 to 200,000 per cm, and no gap is given where it ends well below the cells' lowest transitions. The index is at 633 nm, from ε∞ in a finite field, with that spectrum's dispersion.", "check_against_measurements": {"summary": "Against measurements on dense films and bulk glasses of oxides and oxynitrides, this method's mean error, and its root-mean-square error in a change, were: density 1% low and 5% (45 cases); Young's modulus 18% low and 21% (29 cases); index 1% high and 3% (34 cases); dielectric constant κ 3% low and 37% (76 cases); Tauc gap 13% low and 23% (31 cases, and 1 with no value). Over amorphous materials of all sorts, they were 1% high and 2% for 50 bond lengths, and 1% high and 13% for 53 coordination numbers. No formation energy or thermal conductivity was compared.", "properties": {"density": {"bar": "met", "least_change_taken_as_resolved": "12%"}, "Young's modulus": {"bar": "missed, with an error in a change of 21% (23% among films), against a bar of 11% and 64% for predicting no change", "least_change_taken_as_resolved": "26%"}, "refractive index": {"bar": "missed, with an error in a change of 4.1% among films, against a bar of 3.5% and 19% for predicting no change", "least_change_taken_as_resolved": "7%"}, "dielectric constant κ": {"bar": "missed, with an error in a change of 37% (45% among films), against a bar of 15% and 90% for predicting no change", "least_change_taken_as_resolved": "57%"}, "Tauc gap": {"bar": "missed, with an error in a change of 23%, against a bar of 9% and 39% for predicting no change", "least_change_taken_as_resolved": "26%"}, "mean bond length": {"bar": "missed, with an error in a change of 2.7% among films, against a bar of 2% and 22% for predicting no change", "least_change_taken_as_resolved": "4%"}, "mean coordination number": {"bar": "missed, with an error in a change of 13% (15% among films), against a bar of 10% and 69% for predicting no change", "least_change_taken_as_resolved": "17%"}}}, "atoms_in_the_cell": {"Hf": 17, "La": 6, "O": 65, "Ti": 11}, "density_g_per_cm3": 7.325, "youngs_modulus_gpa": 158.169, "mean_coordination": 6.353, "mean_bond_length_angstrom": 2.143, "formation_energy_ev_per_atom": -3.638, "bulk_modulus_gpa": 136.719, "shear_modulus_gpa": 60.5, "failures": [], "structure_from_the_learned_potential": {"cubic_cell_side_angstrom": 10.722, "positions_angstrom": {"Hf": [[10.295, 5.867, 1.347], [10.218, 7.606, 4.256], [4.079, 3.049, 0.016], [2.171, 7.935, 2.386], [9.838, 6.05, 8.886], [9.261, 2.996, 10.49], [1.764, 8.382, 9.821], [7.654, 8.533, 9.855], [1.473, 2.197, 1.846], [10.08, 9.337, 7.826], [4.781, 6.783, 0.643], [7.411, 10.087, 4.552], [6.899, 0.343, 1.049], [8.258, 1.071, 7.445], [2.574, 5.508, 8.389], [1.113, 3.939, 5.551], [3.684, 10.529, 0.741]], "La": [[8.488, 2.659, 3.407], [0.084, 0.318, 4.871], [1.232, 2.12, 8.737], [4.659, 1.943, 3.389], [10.24, 10.118, 1.304], [6.301, 5.052, 8.545]], "O": [[0.22, 1.863, 0.217], [1.148, 4.348, 7.538], [6.053, 8.829, 5.544], [5.983, 6.48, 6.732], [6.218, 8.7, 8.223], [0.924, 6.824, 8.626], [9.07, 6.761, 2.771], [10.418, 4.659, 10.179], [4.522, 1.889, 5.754], [8.431, 10.288, 8.911], [3.331, 6.138, 2.051], [7.528, 4.039, 10.198], [10.622, 9.229, 9.807], [6.491, 6.185, 1.907], [0.278, 8.584, 5.94], [0.685, 8.969, 3.215], [5.769, 10.005, 10.405], [5.265, 2.938, 9.134], [0.896, 4.282, 1.729], [1.007, 7.193, 0.719], [10.296, 0.496, 7.215], [6.952, 2.896, 7.066], [4.142, 4.749, 7.209], [5.141, 4.813, 0.253], [3.144, 8.045, 4.348], [3.358, 6.821, 9.858], [8.373, 1.537, 0.828], [4.96, 10.346, 3.936], [8.825, 4.281, 1.614], [8.293, 9.602, 6.448], [2.675, 3.957, 9.654], [6.294, 7.049, 10.106], [2.808, 0.752, 2.446], [10.613, 5.797, 5.417], [8.067, 9.415, 0.9], [8.698, 7.709, 8.159], [1.645, 3.091, 3.787], [6.757, 8.417, 3.234], [2.703, 1.493, 10.711], [3.037, 7.025, 6.821], [5.363, 6.529, 4.305], [9.297, 2.372, 8.637], [8.212, 1.129, 5.331], [7.034, 0.706, 3.006], [9.875, 3.399, 5.36], [5.08, 1.367, 1.028], [7.712, 4.789, 4.37], [0.947, 6.375, 3.139], [3.908, 9.679, 6.926], [8.632, 5.134, 7.528], [8.325, 7.086, 5.293], [3.455, 9.587, 9.644], [2.204, 10.333, 5.296], [6.177, 0.576, 7.808], [9.152, 9.492, 3.86], [1.533, 9.297, 7.905], [10.568, 1.309, 2.77], [6.393, 3.317, 2.32], [1.704, 2.017, 6.289], [3.334, 3.445, 1.934], [1.913, 9.47, 0.914], [2.864, 5.044, 4.779], [3.55, 1.194, 8.094], [4.226, 8.57, 1.829], [9.059, 6.856, 10.553]], "Ti": [[5.381, 2.194, 7.478], [8.943, 5.053, 5.713], [4.897, 8.597, 3.857], [2.301, 4.853, 2.881], [7.17, 6.632, 3.597], [4.932, 9.949, 8.461], [3.17, 0.823, 6.365], [2.262, 8.742, 6.284], [6.944, 4.541, 1.187], [4.259, 6.047, 5.8], [7.149, 7.974, 6.685]]}}, "structure_relaxed_by_dft": {"cubic_cell_side_angstrom": 10.72, "positions_angstrom": {"Hf": [[10.298, 5.852, 1.328], [10.214, 7.617, 4.251], [4.097, 3.058, 0.042], [2.16, 7.959, 2.372], [9.904, 5.961, 8.806], [9.241, 2.969, 10.524], [1.748, 8.369, 9.813], [7.797, 8.437, 9.837], [1.456, 2.22, 1.851], [10.099, 9.311, 7.788], [4.788, 6.797, 0.64], [7.39, 10.088, 4.563], [6.864, 0.296, 1.071], [8.272, 1.051, 7.453], [2.602, 5.516, 8.394], [1.107, 3.965, 5.555], [3.65, 10.557, 0.69]], "La": [[8.463, 2.636, 3.421], [0.074, 0.3, 4.862], [1.216, 2.178, 8.748], [4.612, 1.934, 3.398], [10.216, 10.139, 1.288], [6.333, 5.011, 8.554]], "O": [[0.207, 1.836, 0.232], [1.1, 4.405, 7.558], [6.055, 8.807, 5.55], [6.021, 6.457, 6.742], [6.277, 8.683, 8.253], [0.959, 6.818, 8.615], [9.064, 6.771, 2.744], [10.426, 4.611, 10.167], [4.511, 1.899, 5.774], [8.436, 10.247, 8.893], [3.34, 6.164, 2.052], [7.507, 3.992, 10.235], [10.571, 9.166, 9.8], [6.458, 6.188, 1.928], [0.286, 8.601, 5.914], [0.657, 8.981, 3.185], [5.66, 10.113, 10.378], [5.278, 2.904, 9.153], [0.907, 4.29, 1.714], [1.001, 7.188, 0.718], [10.301, 0.491, 7.208], [6.962, 2.872, 7.091], [4.159, 4.73, 7.229], [5.142, 4.833, 0.237], [3.111, 8.113, 4.316], [3.355, 6.828, 9.859], [8.346, 1.479, 0.828], [4.969, 10.349, 3.981], [8.832, 4.256, 1.62], [8.298, 9.585, 6.443], [2.702, 3.967, 9.648], [6.327, 7.076, 10.131], [2.784, 0.762, 2.435], [10.608, 5.817, 5.417], [8.033, 9.382, 0.88], [8.774, 7.651, 8.103], [1.634, 3.124, 3.788], [6.746, 8.437, 3.225], [2.692, 1.522, 10.696], [3.073, 7.022, 6.799], [5.343, 6.553, 4.318], [9.29, 2.351, 8.665], [8.229, 1.117, 5.34], [7.008, 0.709, 3.019], [9.871, 3.418, 5.334], [5.06, 1.381, 1.062], [7.705, 4.81, 4.342], [0.945, 6.38, 3.134], [3.909, 9.676, 6.943], [8.629, 5.088, 7.501], [8.324, 7.098, 5.261], [3.43, 9.563, 9.622], [2.215, 10.364, 5.316], [6.184, 0.546, 7.79], [9.133, 9.496, 3.856], [1.527, 9.282, 7.905], [10.54, 1.35, 2.78], [6.366, 3.325, 2.333], [1.7, 2.075, 6.3], [3.325, 3.464, 1.938], [1.893, 9.474, 0.894], [2.859, 5.066, 4.791], [3.546, 1.2, 8.119], [4.226, 8.596, 1.817], [9.086, 6.78, 10.49]], "Ti": [[5.388, 2.169, 7.497], [8.935, 5.054, 5.683], [4.868, 8.603, 3.843], [2.305, 4.886, 2.889], [7.183, 6.666, 3.589], [4.972, 9.921, 8.505], [3.144, 0.862, 6.396], [2.319, 8.769, 6.296], [6.936, 4.545, 1.211], [4.292, 6.021, 5.817], [7.156, 7.971, 6.693]]}}, "run_times": ["melt and quench on the learned potential PET-MAD-S 1.6 (with VASP's single points, to correct its pressure), 6 runs (99 atoms): 7,313 to 14,663 s each on 4 vCPUs (AMD EPYC).", "r²SCAN+rVV10 relaxation in VASP, 6 runs (99 atoms): 715 to 3,527 s each on 16 vCPUs (AMD EPYC, Intel Xeon).", "r²SCAN response to a field in VASP, 4 runs (99 atoms): 2,209 to 3,657 s each on 16 vCPUs (AMD EPYC, Intel Xeon).", "r²SCAN+rVV10 force constants in VASP, 4 runs (99 atoms): 822 to 1,049 s each on 16 vCPUs (AMD EPYC, Intel Xeon).", "r²SCAN+rVV10 elastic constants in VASP, 5 runs (99 atoms): 1,598 to 2,086 s each on 16 vCPUs (AMD EPYC, Intel Xeon).", "HSE06 levels in VASP, 4 runs (99 atoms): 238 to 597 s each on 16 vCPUs (AMD EPYC).", "r²SCAN optical spectrum in VASP, 4 runs (99 atoms): 1,094 to 1,331 s each on 16 vCPUs (AMD EPYC).", "r²SCAN+rVV10 elastic constants in VASP, with no result: 2,387 s on 16 vCPUs (AMD EPYC)."]}